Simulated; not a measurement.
{"material": "amorphous SiO₂/largely crystalline HfO₂ with an oxide layer of 75% Gd and 25% V", "family": "dipole layers between amorphous silica and largely crystalline hafnia", "design": {"dopant": "V", "codopant": "Gd", "share": 75}, "added_cations_1e14_per_cm2": {"Gd": 5.44, "V": 1.81}, "method": "Learned potentials made this structure. NEP89 quenched the two films, and PET-MAD relaxed them, and then, with every mass set to 25 u, melted the middle of the stack at 5000 K, held it at 3200 K for 4.5 ps, cooled it to 1400 K in 9 ps and then to 100 K, and relaxed it. r²SCAN in VASP at 420 eV (PAW, Γ point, dipole correction) then relaxed it for up to 12 steps, towards 0.12 eV/Å. Atoms tagged 0 stayed where the potentials put them, and those tagged 2 moved as one body. A threshold shift is the vacuum step of a blank, which is the same stack with a layer of HfO₂, less this stack's. The learned potential is poor for open 4f shells, so it melted Y in place of Gd, and only the DFT relaxation tells the two apart. There Gd is trivalent, with its 4f electrons held in the core, so their levels are left out of the gap. Our DFT code has no PAW file of Eu, Gd or Yb with 4f in the core, so VASP calculated these cells. The undoped ones are our DFT code's.", "check_against_measurements": "This method missed its check: for six elements, differences between mean shifts were 0.32 V off, where 0.25 was allowed and predicting no change gives 0.44. That supports a large change's direction, and not its size. The other quantities are unchecked. Measured with Gd alone, in other stacks: about −0.35 V from a cap of unknown dose, though +0.11 V without the gate's silicon overlayer (Caraveo-Frescas et al., Applied Physics Letters, 2012). No measured shift was compared for V.", "limits": "There is no silicon channel, gate metal or fixed charge, and the layer was put at the interface by hand. The potentials have no explicit long-range electrostatics. PET-MAD's energies favour large dipoles more than r²SCAN's do, so it probably exaggerates differences between layers. The slab's free faces can set its gap. The melt's height is fixed by an assumed volume for each oxide, which the added thickness mostly repeats.", "note": "This is one small glass. Its step scatters from glass to glass by 0.6 to 1.2 V, depending on the layer, so only the mean of many is a prediction. A state's shares are of its weight inside VASP's PAW spheres, and another division would give other shares.", "zero_of_the_shifts": "The blank only adds HfO₂ to HfO₂, which should shift nothing, yet its vacuum step lies 0.26 ± 0.05 V from that of the stack with no layer, for an unknown cause. So the zero of these shifts is unsure by about that much, and those from the blank were mostly more negative than the measured ones.", "threshold_shift_of_all_cells_V": {"mean": -0.349, "standard_error": 0.066, "cells": 128, "mean_from_the_stack_with_no_layer": -0.084}, "r2SCAN": {"vacuum_step_hafnia_less_silica_eV": -1.482, "slab_gap_eV": 1.811, "highest_filled_state_shares": {"O": 0.9, "Si": 0.0, "Hf": 0.06, "Gd": 0.03, "V": 0.0}, "lowest_empty_state_shares": {"O": 0.15, "Si": 0.0, "Hf": 0.04, "Gd": 0.01, "V": 0.8}, "threshold_shift_V": -0.011, "largest_force_left_eV_per_angstrom": 0.201, "dopants": {"Gd": {"effective_coordination_number": 4.95, "oxygen_bond_angstrom": 2.264, "share_of_its_oxygens_on_Si": 0.46, "share_of_its_oxygens_on_Hf": 0.42}, "V": {"effective_coordination_number": 3.87, "oxygen_bond_angstrom": 1.74, "share_of_its_oxygens_on_Si": 0.12, "share_of_its_oxygens_on_Hf": 0.62}}, "Si_O_Si_bridges": 43, "oxygens_on_one_Si": 10, "O_O_bonds": 0}, "HSE06_on_that_structure": {"slab_gap_eV": 2.996}, "structure_from_the_learned_potentials": {"cell_angstrom": [10.5, 10.5, 30.0], "elements": "O Si Si O O Si Si O O Si O O Si O O O O O Si O O O O O O O O O Si O O Si O O O Si Si O O O Si O O O Si O O Si O O Si Si Si O Si O O O O Si O O Si Si Si O Si Si O O O O Hf Hf O Hf Hf O O O Hf Hf O O O O O O O O O O Hf O O O Hf Hf Hf O O O O O O Hf O Hf O O O O O O O O O Hf Hf Hf O O O Hf O O O Hf O O Hf Hf Hf O O Hf O O Hf O O Hf O Hf Gd O Gd Gd O O O O O O V V Gd O O O O Gd O O O Gd", "tags": "1000101111101001001100001010101011101111000010000101110001101010001001101211121122121222121222211212211122211212112222212111111212112122221111221111111111111111111111", "positions_angstrom": [[10.358, 0.361, 9.952], [2.773, 7.508, 6.367], [5.548, 6.995, 7.171], [3.584, 1.217, 8.112], [2.318, 1.014, 10.478], [3.217, 6.475, 8.877], [10.272, 4.579, 10.748], [3.21, 3.252, 14.9], [4.703, 10.423, 10.313], [6.938, 1.79, 13.316], [0.393, 3.018, 10.764], [2.497, 7.604, 7.966], [4.355, 2.054, 14.912], [8.548, 8.969, 6.209], [0.393, 4.509, 6.946], [9.817, 8.217, 12.587], [6.854, 7.806, 7.683], [10.115, 5.268, 9.309], [3.788, 1.164, 9.727], [4.37, 6.951, 12.907], [9.142, 8.653, 8.779], [6.147, 5.694, 6.41], [2.276, 0.732, 5.98], [8.913, 0.657, 7.746], [0.404, 5.854, 11.555], [10.33, 0.14, 5.602], [0.364, 0.682, 12.404], [8.212, 4.478, 7.653], [0.729, 1.374, 10.935], [4.796, 1.503, 5.83], [8.779, 4.499, 11.24], [2.027, 4.667, 6.899], [3.128, 6.468, 10.502], [9.535, 9.578, 16.678], [4.675, 2.46, 10.13], [0.05, 9.358, 9.2], [6.006, 3.288, 9.724], [0.783, 3.734, 14.313], [5.59, 2.404, 13.952], [6.487, 1.005, 11.999], [6.69, 4.342, 7.11], [7.545, 0.778, 5.486], [4.416, 7.71, 6.215], [2.776, 3.269, 6.49], [6.234, 10.271, 10.959], [5.593, 3.934, 8.252], [2.401, 5.958, 5.932], [9.656, 5.201, 7.761], [9.346, 6.672, 7.15], [7.259, 5.726, 13.02], [8.824, 0.057, 6.214], [2.217, 3.574, 13.543], [0.462, 7.503, 11.717], [0.684, 8.317, 10.281], [1.202, 10.078, 6.307], [2.55, 5.073, 8.388], [4.798, 6.534, 8.531], [6.413, 8.917, 11.752], [6.221, 4.296, 10.982], [6.364, 1.635, 6.243], [7.504, 2.539, 9.614], [6.475, 1.238, 7.825], [7.43, 4.489, 12.061], [3.366, 1.736, 6.596], [7.773, 1.135, 8.808], [0.888, 9.844, 7.898], [3.063, 6.431, 12.163], [8.456, 7.984, 7.475], [6.737, 3.186, 5.998], [2.685, 4.934, 12.754], [7.389, 10.448, 9.831], [1.851, 8.677, 5.714], [4.502, 3.262, 20.38], [4.53, 2.263, 24.088], [1.346, 7.335, 17.817], [8.115, 3.532, 20.425], [1.192, 9.146, 16.818], [2.779, 1.114, 24.512], [8.034, 1.046, 14.239], [7.888, 10.101, 18.875], [2.777, 10.18, 22.985], [6.283, 10.179, 22.983], [9.788, 4.572, 20.991], [4.53, 3.516, 22.507], [2.691, 9.946, 20.77], [6.282, 8.806, 24.453], [9.78, 8.805, 24.465], [8.041, 8.768, 22.502], [10.063, 4.549, 16.705], [2.778, 6.367, 24.514], [4.551, 6.848, 18.883], [4.53, 0.791, 22.698], [9.778, 4.925, 22.989], [8.03, 6.044, 22.694], [6.281, 1.114, 24.512], [4.994, 2.21, 16.422], [8.118, 8.747, 20.348], [4.53, 7.513, 24.085], [2.667, 5.974, 18.797], [1.022, 8.767, 22.502], [8.032, 3.518, 22.505], [0.851, 4.889, 19.0], [4.484, 1.81, 18.929], [6.415, 2.223, 20.573], [1.029, 0.794, 22.696], [2.776, 4.927, 22.992], [4.528, 6.041, 22.699], [0.874, 8.645, 20.338], [8.187, 4.969, 18.896], [6.281, 3.555, 24.46], [2.976, 4.777, 17.35], [8.032, 0.794, 22.693], [7.151, 3.904, 16.123], [9.759, 9.836, 20.946], [1.029, 3.516, 22.509], [2.776, 8.806, 24.453], [6.28, 6.366, 24.512], [8.032, 2.261, 24.087], [6.28, 4.928, 22.989], [6.39, 6.038, 19.126], [4.531, 8.766, 22.502], [2.997, 4.721, 20.526], [9.714, 7.507, 19.739], [6.167, 0.636, 19.326], [9.628, 2.283, 19.967], [6.319, 9.95, 20.932], [2.722, 2.199, 20.665], [8.031, 7.513, 24.085], [4.608, 9.795, 18.999], [9.776, 3.553, 24.463], [9.855, 5.896, 18.121], [2.78, 0.658, 19.077], [1.026, 7.514, 24.086], [1.352, 2.137, 18.538], [9.777, 6.362, 24.514], [9.78, 10.175, 22.987], [9.78, 1.11, 24.514], [1.027, 6.042, 22.698], [4.434, 8.401, 20.376], [2.635, 10.34, 17.197], [7.569, 8.437, 15.111], [0.97, 3.307, 20.31], [2.78, 3.556, 24.464], [1.029, 2.26, 24.091], [6.32, 7.546, 13.306], [7.518, 7.463, 17.929], [1.492, 3.418, 16.646], [9.199, 3.27, 15.045], [1.927, 7.623, 12.486], [9.539, 7.043, 16.328], [6.437, 7.495, 20.486], [6.247, 4.788, 20.812], [7.31, 2.031, 18.047], [5.52, 4.209, 18.44], [6.223, 3.13, 17.23], [8.39, 8.215, 16.582], [2.393, 0.054, 13.195], [3.821, 0.588, 14.625], [2.562, 7.482, 20.365], [0.763, 9.933, 18.776], [7.758, 3.181, 13.02], [9.616, 9.931, 13.897], [1.086, 9.602, 14.809], [10.155, 1.854, 16.264], [2.419, 2.212, 12.741], [9.641, 0.993, 18.159]]}, "structure_after_r2SCAN": {"cell_angstrom": [10.5, 10.5, 30.0], "elements": "O Si Si O O Si Si O O Si O O Si O O O O O Si O O O O O O O O O Si O O Si O O O Si Si O O O Si O O O Si O O Si O O Si Si Si O Si O O O O Si O O Si Si Si O Si Si O O O O Hf Hf O Hf Hf O O O Hf Hf O O O O O O O O O O Hf O O O Hf Hf Hf O O O O O O Hf O Hf O O O O O O O O O Hf Hf Hf O O O Hf O O O Hf O O Hf Hf Hf O O Hf O O Hf O O Hf O Hf Gd O Gd Gd O O O O O O V V Gd O O O O Gd O O O Gd", "tags": "1000101111101001001100001010101011101111000010000101110001101010001001101211121122121222121222211212211122211212112222212111111212112122221111221111111111111111111111", "positions_angstrom": [[10.327, 0.374, 9.937], [2.773, 7.508, 6.367], [5.548, 6.995, 7.171], [3.584, 1.217, 8.112], [2.282, 1.046, 10.391], [3.217, 6.475, 8.877], [10.269, 4.648, 10.766], [3.305, 3.212, 14.776], [4.647, 10.399, 10.36], [6.985, 1.81, 13.194], [0.322, 3.062, 10.776], [2.497, 7.604, 7.966], [4.485, 2.058, 14.714], [8.548, 8.969, 6.209], [0.393, 4.509, 6.946], [9.866, 8.241, 12.613], [6.854, 7.806, 7.683], [10.115, 5.268, 9.309], [3.787, 1.163, 9.718], [4.412, 7.114, 12.892], [9.142, 8.653, 8.779], [6.147, 5.694, 6.41], [2.276, 0.732, 5.98], [8.913, 0.657, 7.746], [0.498, 5.882, 11.553], [10.33, 0.14, 5.602], [0.436, 0.782, 12.363], [8.212, 4.478, 7.653], [0.704, 1.423, 10.877], [4.796, 1.503, 5.83], [8.778, 4.786, 11.271], [2.027, 4.667, 6.899], [3.16, 6.526, 10.489], [9.768, 9.78, 16.341], [4.707, 2.43, 10.132], [0.05, 9.358, 9.2], [6.01, 3.289, 9.71], [0.917, 3.821, 14.079], [5.67, 2.57, 13.748], [6.475, 0.902, 11.99], [6.69, 4.342, 7.11], [7.545, 0.778, 5.486], [4.416, 7.71, 6.215], [2.776, 3.269, 6.49], [6.218, 10.202, 10.928], [5.593, 3.934, 8.252], [2.401, 5.958, 5.932], [9.656, 5.201, 7.761], [9.346, 6.672, 7.15], [7.161, 5.646, 13.11], [8.824, 0.057, 6.214], [2.379, 3.609, 13.39], [0.505, 7.533, 11.726], [0.707, 8.346, 10.285], [1.202, 10.078, 6.307], [2.55, 5.073, 8.388], [4.798, 6.534, 8.531], [6.437, 8.822, 11.662], [6.223, 4.358, 10.911], [6.364, 1.635, 6.243], [7.517, 2.541, 9.618], [6.475, 1.238, 7.825], [7.404, 4.537, 12.011], [3.366, 1.736, 6.596], [7.773, 1.135, 8.808], [0.888, 9.844, 7.898], [3.141, 6.519, 12.137], [8.456, 7.984, 7.475], [6.737, 3.186, 5.998], [2.871, 5.002, 12.697], [7.357, 10.43, 9.795], [1.851, 8.677, 5.714], [4.551, 3.37, 20.038], [4.575, 2.392, 23.692], [1.625, 7.626, 17.534], [8.144, 3.557, 20.064], [1.384, 9.362, 16.536], [2.824, 1.244, 24.116], [8.057, 1.136, 14.186], [7.913, 10.027, 18.252], [2.822, 10.309, 22.588], [6.327, 10.308, 22.587], [9.81, 4.734, 20.567], [4.574, 3.645, 22.11], [2.775, 10.059, 20.434], [6.327, 8.935, 24.057], [9.825, 8.934, 24.068], [8.086, 8.897, 22.105], [10.053, 4.726, 16.412], [2.822, 6.496, 24.117], [4.6, 6.981, 18.584], [4.575, 0.92, 22.301], [9.822, 5.054, 22.593], [8.074, 6.173, 22.297], [6.326, 1.243, 24.115], [5.215, 2.166, 16.197], [8.129, 8.777, 19.942], [4.574, 7.642, 23.689], [2.717, 6.144, 18.464], [1.066, 8.896, 22.105], [8.077, 3.647, 22.108], [0.928, 5.028, 18.603], [4.553, 1.907, 18.632], [6.451, 2.3, 20.22], [1.074, 0.924, 22.3], [2.821, 5.056, 22.595], [4.573, 6.17, 22.302], [0.944, 8.769, 19.988], [8.121, 4.985, 18.556], [6.326, 3.684, 24.063], [3.104, 5.006, 17.003], [8.077, 0.923, 22.297], [7.205, 4.062, 15.852], [9.746, 9.918, 20.522], [1.073, 3.645, 22.113], [2.82, 8.936, 24.057], [6.324, 6.495, 24.116], [8.077, 2.39, 23.69], [6.324, 5.057, 22.592], [6.383, 6.141, 18.904], [4.576, 8.895, 22.105], [3.019, 4.828, 20.194], [9.847, 7.595, 19.407], [6.223, 0.732, 18.91], [9.714, 2.391, 19.718], [6.49, 10.097, 20.498], [2.772, 2.326, 20.336], [8.076, 7.642, 23.688], [4.666, 9.905, 18.655], [9.82, 3.682, 24.066], [9.76, 5.947, 17.928], [2.828, 0.815, 18.784], [1.071, 7.643, 23.689], [1.384, 2.303, 18.263], [9.821, 6.491, 24.117], [9.825, 10.304, 22.59], [9.824, 1.239, 24.118], [1.072, 6.171, 22.301], [4.453, 8.512, 20.035], [2.719, 10.698, 16.858], [7.512, 8.652, 15.247], [1.033, 3.476, 19.972], [2.824, 3.685, 24.068], [1.074, 2.39, 23.695], [6.389, 7.591, 13.361], [7.61, 7.555, 18.002], [1.557, 3.63, 16.409], [9.286, 3.417, 14.749], [1.982, 7.682, 12.451], [9.506, 7.301, 16.375], [6.412, 7.585, 20.285], [6.273, 4.863, 20.49], [7.466, 2.198, 17.842], [5.516, 4.319, 18.146], [6.326, 3.259, 16.983], [8.412, 8.568, 16.672], [2.582, 0.049, 12.914], [4.074, 0.572, 14.329], [2.615, 7.591, 20.093], [0.925, 10.11, 18.488], [7.848, 3.125, 12.737], [9.734, 10.066, 13.88], [1.31, 9.701, 14.556], [10.276, 1.968, 15.932], [2.6, 2.273, 12.56], [9.757, 1.133, 17.847]]}, "run_times": ["melt and quench of 2 cells with the learned potential PET-MAD, 64 runs (166 atoms): 2,123 to 7,068 s each on 4 vCPUs (AMD EPYC, Intel Xeon).", "r²SCAN relaxation in VASP, 128 runs (166 atoms): 1,186 to 7,533 s each on 16 vCPUs (AMD EPYC, Intel Xeon).", "HSE06 single point in VASP, 4 runs (166 atoms): 1,596 to 2,105 s each on 16 vCPUs (AMD EPYC)."]}